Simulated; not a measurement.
{"formula": "K2MgMo2O8·2H2O", "space_group": "P-1", "property": "lattice thermal conductivity", "of": {"temperature_K": 300}, "method": {"name": "the phonons' Boltzmann equation with three-phonon, four-phonon and isotope scattering, and wave-like tunnelling between branches, on forces from r²SCAN", "program": "The DFT code, and phono3py 4.13, with our own scripts for the force constants, the four-phonon rates and the isotopes' scattering", "known_error": "In our test of r²SCAN near 300 K on 44 crystals that are bonded in three dimensions, it lay typically 13% above single crystals' measured values and 50% above polycrystals', and one in ten was off by a factor of 2. None of those was a metal or a magnet, or held hydrogen. Our first tests had four-phonon rates from the quartic constants alone. With this record's method, on r²SCAN's or r²SCAN+rVV10's forces from the DFT code, 68 crystals' conductivities near 300 K lay a median of 12% above their measured values, and missed them by a factor of 1.3 on average. Most of those have no molecular ion."}, "notes": ["The crystal is taken as perfectly ordered, and any mixing of its elements on one kind of site, as in a solid solution, would usually lower the conductivity, and greatly if their masses differ widely.", "The conductivity is a mean over directions, for the perfect lattice as it is at 0 K, whether or not that survives to this temperature.", "The force constants were fitted to the forces in 142 randomly displaced supercells, with Born charges found by perturbation theory with r²SCAN.", "The strongest bonds set the cubic forces' share, which says little of a loosely held atom.", "The carriers' medians are weighted by the heat that each mode carries, and that of the free path needn't be the product of the other two. These medians follow whichever modes still carry the heat, so more scattering can raise them.", "Branches are counted from the lowest at each wavevector.", "The phonons' mesh has 441 wavevectors, and a listed mode's share of the heat is that of all its equivalent wavevectors together. The modes nearest Γ also stand for the longer waves that the mesh misses, so their shares, and those of the lowest frequencies, depend on the mesh.", "Tunnelling between branches is in the conductivity, and is left out of the shares of the heat and of the medians.", "Hydrogen's zero-point motion is large, and its effect on the force constants is left out. In our test, r²SCAN gave LiH 1.5 times its measured conductivity, and NaH 3 times a pressed pellet's.", "Wavevectors q are in the reciprocal axes of the conventional cell.", "The remaining notes are on the crystal's structure and ground state.", "In a wide-gap oxide of Ti, V, Nb, Ta, Mo or W, the gap in r²SCAN is typically 0 to 15% below the measured edge of absorption, by our tests."], "caution": "Some of these results are doubtful; see the notes after them.", "structure": {"cell": {"a": 5.862, "b": 6.486, "c": 7.7, "alpha": 110.9, "beta": 96.28, "gamma": 109.25}, "sites": [["K", "2i", 0.3383, 0.7108, 0.2425], ["Mg", "1a", 0, 0, 0], ["Mo", "2i", 0.3281, 0.6634, 0.7619], ["O", "2i", 0.0515, 0.986, 0.2672], ["O", "2i", 0.1007, 0.7055, 0.8917], ["O", "2i", 0.2378, 0.3507, 0.6255], ["O", "2i", 0.3547, 0.8128, 0.613], ["O", "2i", 0.3783, 0.2318, 0.0722], ["H", "2i", 0.0745, 0.1317, 0.7041], ["H", "2i", 0.123, 0.1314, 0.389]], "relaxed_in": "r²SCAN", "starting_structure": "a calculated one from the Materials Project"}, "values": {"conductivity_W_per_m_K": 1.8, "conductivity_by_axis_W_per_m_K": {"a": 2.1, "b": 1.6, "c": 1.5}, "principal_conductivities_W_per_m_K": [1.4, 1.8, 2.2], "isotopically_pure_conductivity_W_per_m_K": 1.8, "conductivity_in_100_nm_grains_W_per_m_K": 1.6, "conductivity_by_axis_within_one_100_nm_grain_W_per_m_K": {"a": 1.8, "b": 1.4, "c": 1.3}, "frequency_below_which_heat_is_carried_in_100_nm_grains_cm-1": {"50%": 54, "90%": 163}, "percent_of_heat_by_the_lowest_three_branches_in_100_nm_grains": 67, "lattice_thermal_diffusivity_mm2_per_s": 0.86, "isochoric_heat_capacity_MJ_per_m3_K": 2.1, "heat_carriers": {"median_free_path_nm": 12, "median_speed_km_per_s": 2.4, "median_lifetime_ps": 4.7, "percent_of_heat_capacity_that_carries_half_the_heat": 1.1}, "frequency_below_which_heat_is_carried_cm-1": {"50%": 48, "90%": 140}, "percent_of_heat_by_frequency_cm-1": {"0 to 50": 52, "50 to 100": 32, "100 to 150": 6, "150 to 200": 2, "200 to 250": 1, "250 to 300": 1, "300 to 350": 2, "over 350": 3}, "percent_of_heat_by_branch": {"1": 27, "2": 28, "3": 17, "4": 4, "5": 5, "6": 3, "7 to 57": 16}, "modes_that_carry_the_most_heat": [{"branch": 1, "at": "q = (0, 0, 1/7)", "equivalent_wavevectors": 2, "frequency_cm-1": 15, "speed_km_per_s": 2.0, "lifetime_ps": 57, "percent_of_heat": 2.0}, {"branch": 2, "at": "q = (1/9, −1/7, 0)", "equivalent_wavevectors": 2, "frequency_cm-1": 22, "speed_km_per_s": 3.3, "lifetime_ps": 19, "percent_of_heat": 1.9}, {"branch": 3, "at": "q = (1/9, 0, 0)", "equivalent_wavevectors": 2, "frequency_cm-1": 34, "speed_km_per_s": 4.8, "lifetime_ps": 9.6, "percent_of_heat": 1.9}, {"branch": 3, "at": "q = (1/9, −1/7, 0)", "equivalent_wavevectors": 2, "frequency_cm-1": 43, "speed_km_per_s": 5.0, "lifetime_ps": 7.5, "percent_of_heat": 1.8}, {"branch": 3, "at": "q = (1/9, 0, −1/7)", "equivalent_wavevectors": 2, "frequency_cm-1": 37, "speed_km_per_s": 4.5, "lifetime_ps": 9.3, "percent_of_heat": 1.6}, {"branch": 2, "at": "q = (0, 0, 1/7)", "equivalent_wavevectors": 2, "frequency_cm-1": 16, "speed_km_per_s": 2.5, "lifetime_ps": 31, "percent_of_heat": 1.6}, {"branch": 3, "at": "q = (1/9, −1/7, 1/7)", "equivalent_wavevectors": 2, "frequency_cm-1": 42, "speed_km_per_s": 4.7, "lifetime_ps": 7.6, "percent_of_heat": 1.5}, {"branch": 1, "at": "q = (1/9, −1/7, 0)", "equivalent_wavevectors": 2, "frequency_cm-1": 17, "speed_km_per_s": 2.5, "lifetime_ps": 22, "percent_of_heat": 1.3}], "heat_capacity_weighted_anharmonic_linewidth_percent_of_frequency": 3.9, "cubic_forces_at_classical_thermal_displacements_percent_of_harmonic": 17, "four_phonon_percent_of_heat_carrying_phonons_scattering": 11, "tunnelling_percent_of_conductivity": 18}, "ground_state": {"method": "r²SCAN", "program": "dft", "energy_above_hull_meV_per_atom": 0, "magnetic_order": "none"}, "notes_on_the_results": {"notes": ["The isotopes' scattering is by Tamura's formula, with each atom's density of modes from our own sum over 17,543 wavevectors, in place of phono3py's widths.", "The four-phonon rates are our own sum of the golden rule. Beside the quartic constants, their amplitude has the cubic ones in second order, which cancel much of the quartic term where stiff bonds swing.", "Resonances, which the three-phonon rates already count, are subtracted from the four-phonon ones, and a rate that then falls below zero is set to zero.", "The direction of the lowest principal value lies 26° from c.", "The mean conductivity may not be converged, since in the relaxation-time approximation it changes by 13% between a coarser mesh of phonons and this one.", "The conductivity would be 10% higher without four-phonon scattering, and unchanged in the relaxation-time approximation.", "Our own correction for the longest sound waves, which phono3py's mesh samples poorly, gives 11% of the conductivity.", "The grains' walls are taken to scatter every phonon. The conductivity in grains includes 0.33 W/(m K) of tunnelling, which was calculated again with the walls' scattering added to the modes' widths. The values by axis within one grain include tunnelling.", "Tunnelling isn't calculated again for the mean values without four-phonon scattering and with one isotope of each element, but is held at 0.33 W/(m K).", "By the fitted force constants, the lowest optical mode at Γ is 58 cm⁻¹, with 45% of its kinetic energy on Mo, 34% on O and 20% on K; and the lowest mode of the waves that double the cell, at q = (0, 0, 1/2), is 35 cm⁻¹, with 42% of its kinetic energy on Mo, 34% on O and 17% on K. Under 40 cm⁻¹ the fit can be off by tens of cm⁻¹, and can hide a weak instability. A mode can be low because its atoms are heavy, so these shares needn't show which atom is held most loosely.", "A separate calculation of its harmonic spectrum, by frozen waves, found no imaginary mode at its own wavevectors.", "The remaining notes are on the crystal's structure and ground state.", "Learned potentials relaxed some other structures of this formula and put them higher, and DFT didn't calculate them, so one may still be lower."]}, "run_times": {"this_property": ["Drawing of randomly displaced supercells: 3 s on 4 vCPUs (AMD EPYC).", "r²SCAN single point, 124 runs: from 5 s (76 atoms, 4 k-points) to 21 s (95 atoms, 9 k-points) on 16 vCPUs (AMD EPYC), summing to 22 min.", "r²SCAN single point, 22 runs: from 16 s (57 atoms, 4 k-points) to 25 s (57 atoms, 6 k-points) on 4 vCPUs (AMD EPYC), summing to 7.8 min.", "r²SCAN DFPT permittivity and Born charges with their ground state (19 atoms, 48 k-points, further k-points of its own for the field's response): 12 s on 16 vCPUs (AMD EPYC).", "phono3py and our own script, phonon Boltzmann transport with three-phonon scattering and randomly sampled four-phonon processes, after a fit of force constants to given forces (19 atoms, 441 three-phonon q-points): 28 min on 16 vCPUs (AMD EPYC).", "Together these used 14 vCPU-hours."]}}